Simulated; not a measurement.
{"formula": "BaAgVTe3", "space_group": "P2_1/m", "property": "magnetic moments under pressure", "method": {"name": "r²SCAN+rVV10, from cells of slightly less and more volume with the shape and atoms relaxed, at 0 K", "program": "dft", "known_error": "In our tests of r²SCAN on three strongly magnetic metals, the net moment's fall with pressure was within 12% of the measured one in two of them, but three times too small in YFe₂, and in 29 crystals whose d ln m/d ln V was 1 or more, another meta-GGA found no magnetic order in half, and typically differed by a factor of two in the rest."}, "notes": ["The values leave out spin–orbit coupling.", "The remaining notes are on the crystal's structure and ground state.", "r²SCAN+rVV10 can give a metal moments that are too large, or that the real one lacks, and can choose the wrong order."], "caution": "Some of these results are doubtful; see the notes after them.", "values": {"log_moment_slope_with_log_volume": 0.48, "hydrostatic_bulk_modulus_GPa": 40.7}, "structure": {"cell": {"a": 8.356, "b": 4.368, "c": 9.967, "beta": 107.31}, "sites": [["Ag", "2e", 0.0782, 0.25, 0.0889], ["Ba", "2e", 0.2344, 0.25, 0.7666], ["V", "2e", 0.6907, 0.25, 0.6533], ["Te", "2e", 0.0997, 0.25, 0.3726], ["Te", "2e", 0.5346, 0.25, 0.3676], ["Te", "2e", 0.7199, 0.25, 0.9443]], "relaxed_in": "r²SCAN+rVV10", "starting_structure": "a calculated one from the Open Quantum Materials Database"}, "ground_state": {"method": "r²SCAN+rVV10", "program": "dft", "energy_above_hull_meV_per_atom": 51, "magnetic_order": "ferromagnetic", "kind_of_order_is_decided_in_this_method": false}, "notes_on_the_results": {"notes": ["With 2% less and more volume (steps of 0.02 in ln V), and the shape and atoms relaxed, in the same magnetic order, the pressure changes by +0.86 and −0.77 GPa, which is a bulk modulus of 40.7 GPa. Each 1% of volume changes a by 0.54%, b by 0.23% and c by 0.23%, and the angles too.", "The integral of the spin density's size, which is 0.50 μB per atom, changes by −0.91% when squeezed and by +1.02% when stretched, so d ln m/d ln V is 0.48. The net moment changes by 0.000 and +0.001 μB per formula unit.", "Its elastic constants didn't settle whether the structure is mechanically stable, and these results are for it with its symmetry kept.", "The remaining notes are on the crystal's structure and ground state.", "The magnetic order is undecided, since the lowest states are too close to rank with confidence.", "Spin–orbit coupling takes the ground state's density of states at the Fermi level from 0.34 to 0.40 per eV per atom."]}, "run_times": {"this_property": ["r²SCAN+rVV10 relaxation in a fixed cell, 7 runs (12 atoms, 252 k-points, spin-polarised): from 71 s (3 steps) to 1.9 min (4 steps) on 16 vCPUs (AMD EPYC), summing to 11 min."]}}